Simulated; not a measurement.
{"formula": "MnMoF6", "space_group": "R-3", "property": "orbital make-up of the electronic states", "method": {"name": "r²SCAN+U (U = 1.7 eV on Mn and 2.7 eV on Mo), with Löwdin's projections of the states", "program": "our DFT code", "known_error": "In our tests on eleven compounds of Cr to Ni, VASP's U, which acts on other orbitals than our DFT code's, gave the d states 1 to 9 points more of the valence edge, in one made the lowest empty state another band's, and moved the d states' centre up by up to 0.4 eV and the anion's p down by up to 0.6 in the five where those were compared, while another choice of orbitals often changes a share by 10 to 60% of itself."}, "notes": ["Our DFT code projects the states on free atoms' orbitals, made orthogonal by Löwdin's method, and our own script averages over energy, so counts and shares are approximate.", "A shell's centre is the mean energy of the middle 80% of its filled states, over all its element's atoms, and its marks are the means around their 10% and 90% points. Its count includes its share of the bonds, so a formally empty shell has one too.", "What a shell has below the lowest energy that is counted, as in the 2s bands of N, O and F, is left out, so its count can be short.", "Energies are from the valence-band top, and states are counted down to −12 eV. A shell may have gaps between its marks, so its centre is a mean and needn't be a level. Weight in a distant band can pull a mark far out, and the centre too.", "The U lowers the filled states of the shell that it acts on and raises the empty ones, so these figures depend on its size.", "The shares of the highest filled and the lowest empty state are means over any states that are degenerate with them. Those within 0.3 eV can differ, since a flatter band nearby can outweigh that state.", "The rest of the states lies in shells that aren't named, such as most elements' outer s, or in no orbital, as between the atoms. Most metals' empty p shells aren't projected on, so their neighbours' counts and shares take in part of that weight.", "The remaining notes are on the crystal's structure and ground state.", "The gap in r²SCAN+U may be too narrow, but a U on Mo or W can also open a gap in a crystal that is really a metal.", "r²SCAN+U can choose the wrong magnetic order, or give one to a crystal that really has none."], "caution": "The crystal's structure or ground state is in some doubt; see the notes after the results.", "structure": {"cell": {"a": 5.188, "c": 14.522}, "sites": [["Mn", "3a", 0, 0, 0], ["Mo", "3b", 0, 0, 0.5], ["F", "18f", 0.0158, 0.3794, 0.2477]], "relaxed_in": "r²SCAN+U (U = 1.7 eV on Mn and 2.7 eV on Mo)", "starting_structure": "a guess, made by putting other elements into another crystal's structure, and relaxing or resizing it with learned potentials"}, "values": {"filled_shells": {"Mn 3d": {"electrons_per_atom": 5.1, "centre_eV": -1.48, "lower_mark_eV": -5.0, "upper_mark_eV": -0.1}, "Mo 4d": {"electrons_per_atom": 3.4, "centre_eV": -3.74, "lower_mark_eV": -6.5, "upper_mark_eV": -0.1}, "F 2p": {"electrons_per_atom": 5.6, "centre_eV": -4.35, "lower_mark_eV": -6.1, "upper_mark_eV": -2.9}}, "shares_within_0.3_eV_of_the_valence_band_top_percent": {"Mo 4d": 34, "Mn 3d": 33, "F 2p": 30, "the rest": 3}, "shares_within_0.3_eV_of_the_conduction_band_bottom_percent": {"Mo 4d": 75, "F 2p": 20, "Mn 3d": 1, "the rest": 4}, "shares_of_the_highest_filled_state_percent": {"Mn 3d": 72, "F 2p": 26, "the rest": 2}, "shares_of_the_lowest_empty_state_percent": {"Mo 4d": 74, "F 2p": 18, "Mn 3d": 2, "the rest": 6}, "other_spins_edge_below_the_valence_band_top_eV": 0.03, "other_spins_edge_above_the_conduction_band_bottom_eV": 1.13, "top_and_bottom_have_opposite_spins": true}, "ground_state": {"method": "r²SCAN+U", "program": "our DFT code", "energy_above_hull_meV_per_atom": 0, "magnetic_order": "ferrimagnetic"}, "notes_on_the_results": {"notes": ["The remaining notes are on the crystal's structure and ground state.", "The electrons with a U may settle in several states, and this is the lowest that a search found in this cell."]}, "run_times": {"this_property": ["Our DFT code, r²SCAN+U single point with density of states (8 atoms, 6×6×6 k-mesh, 13×13×13 k-mesh for the density of states, spin-polarised): 22 s on 16 vCPUs (AMD EPYC)."]}}